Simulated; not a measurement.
{"material": "P4₁32 Mo₃Al₂C(100) on Fm-3m LaBi(100)", "family": "joints between two conductors", "design": {"substrate": "LaBi", "film": "Mo3Al2C", "fit": 1}, "method": "One abrupt interface between two stoichiometric slabs in vacuum, at 0 K, with the film strained to the substrate. Indices are on the axes of each space group's standard setting. Each crystal was relaxed beforehand in r²SCAN+rVV10 in VASP. The learned potential PET-MAD ranked its faces and endings, and with D3 chose the arrangement, and but for magnetic metals and some other magnets set the film's thinning and inner displacements and each slab's far face, which DFT holds as they are. r²SCAN+rVV10 in our DFT code (PAW, 480 eV, dipole correction) relaxed up to 6 Å on each side of the interface, and the same atoms of each slab alone, for up to three pairs of endings. The values are those of the pair with the highest work of separation less the cost of its two cuts, which is the potential's less what the bare slabs gain in DFT.", "check_against_measurements": {"summary": "The works were compared with published values for 30 pairs. The 6 pairs of solid elements, whose values rest on estimated surface energies, were 0.27 J/m² off (root mean square), but the 24 of a metal on a carbide, nitride or boride, mostly measured as liquid drops and then raised by 28% (the median by which the solid metals' calculated surface energies exceed their liquids' measured surface tensions), were 1.3 J/m² too high on average, and their differences hardly beat predicting none (1.15 against 1.26 J/m²). The work functions of 41 faces, nearly all of elements, were 0.31 eV off, and 0.11 eV too low on average. Works between other compounds, and the distance, are unchecked. About a fifth of the library was added after this comparison: most of its magnets, ordered alloys and semimetals, every crystal of over 24 atoms, and those with Pr, Nd or a noble gas.", "properties": {"work of separation": {"bar": "missed, with an error in a change of 1.18 J/m², against a bar of 0.45 and 1.44 for predicting no change", "least_change_taken_as_resolved": "1.45 J/m²"}, "contact potential": {"bar": "missed, with an error in a change of 0.41 eV, against a bar of 0.30 and 0.82 for predicting no change", "least_change_taken_as_resolved": "0.45 eV"}}}, "warnings": ["Nothing tests how far the two crystals would react in time, or whether this interface could be grown. Other faces, endings or oxygen contents can give very different values."], "caution": "Some of these results are doubtful; see the notes after them.", "substrate": {"formula": "LaBi", "space_group": "Fm-3m", "lattice_lengths_A": [6.63, 6.63, 6.63], "face": "(100)", "cells_in_the_ending": 1, "outer_planes_before_relaxing": "LaBi, LaBi at 3.3 Å", "on_the_relaxed_bare_face": "each element's outermost atom lies at a depth of 0.0 Å for Bi and 0.2 Å for La", "bare_work_function_eV": 3.84}, "film": {"formula": "Mo3Al2C", "space_group": "P4_132", "lattice_lengths_A": [6.846, 6.846, 6.846], "face": "(100)", "cells_in_the_ending": 1, "outer_planes_before_relaxing": "MoC, MoAl at 0.5 Å, MoAl at 1.3 Å, MoC at 1.7 Å", "on_the_relaxed_bare_face": "each element's outermost atom lies at a depth of 0.0 Å for C, 0.2 Å for Al and 0.2 Å for Mo", "note": "The lattice lengths are the unstrained crystal's, and the bare levels the strained film's.", "bare_work_function_eV": 4.45}, "fit": "1 cell of Mo₃Al₂C(100) on 2 of LaBi(100), with [001] along [001], in 44.0 Å² and 58 atoms; the film is strained by −3.2% and −3.2% in the plane and +3.9% along its normal", "values": {"work_of_separation_J_per_m2": 2.15, "shortest_distance_across_A": 2.55, "contact_potential_eV": 0.61}, "standard_errors": {"work_of_separation_J_per_m2": 0.03, "contact_potential_eV": 0.08, "shortest_distance_across_A": 0.06}, "definitions": {"work_of_separation_J_per_m2": "The energy to part the interface into two relaxed slabs, with the film still strained.", "shortest_distance_across_A": "The shortest distance between an atom of the substrate and one of the film.", "contact_potential_eV": "The film's work function less the substrate's, on the bare faces that join.", "standard_errors": "Rough allowances for tied endings, a field in a slab, charge in r²SCAN's bands or a semimetal's gap on the k-mesh. They aren't statistical, and leave out the method's own error."}, "search": ["the learned potential PET-MAD, with D3's dispersion, relaxed 30 placings of 3 pairs of endings, and has a work of separation of 2.30 J/m² for this one", "LaBi ends, before relaxing and in one cell of its face, in LaBi, LaBi at 3.3 Å", "Mo₃Al₂C ends, before relaxing and in one cell of its face, in MoC, MoAl at 0.5 Å, MoAl at 1.3 Å, MoC at 1.7 Å", "Mo₃Al₂C is chiral, and the search may have laid it in either hand"], "other_endings": ["in the same DFT with Mo₃Al₂C ending in MoAl, MoC at 0.5 Å, MoAl at 1.0 Å, MoAl at 1.8 Å, which ranks 0.03 J/m² behind: contact potential +0.48 eV and work of separation 2.09 J/m², with a bare work function of 4.32 eV for Mo₃Al₂C and C–La nearest across (its joined cell's furthest atom, of La, moved 0.70 Å)", "in the same DFT with Mo₃Al₂C ending in MoAl, MoAl at 0.9 Å, MoC at 1.3 Å, MoAl at 1.8 Å, which ranks 0.37 J/m² behind: contact potential +0.54 eV and work of separation 1.74 J/m², with a bare work function of 4.38 eV for Mo₃Al₂C and Al–Bi nearest across (its joined cell's furthest atom, of Al, moved 0.59 Å)", "another pair of endings ties with the first, in this ranking or in the potential's alone, so its values could have come first"], "bonding": "shortest distance across 2.55 Å (C–La, the film's atom first); contacts within 1.17 times their covalent radii and 0.7 Å of both atoms' shortest: C–La 4.5 per nm² at 2.55–2.59 Å, Mo–Bi 6.8 per nm² at 2.75–3.11 Å, Al–La 2.3 per nm² at 3.01 Å, Al–Bi 2.3 per nm² at 3.04 Å, Mo–La 4.5 per nm² at 3.17–3.24 Å", "structure": {"cell_A": [[4.688, 4.688, 0.0], [-4.688, 4.688, 0.0], [0.0, 0.0, 38.4]], "symbols": "La Bi La Bi La Bi La Bi La Bi La Bi La Bi La Bi Al Mo Mo Al Mo C Al Mo Mo Al Mo C Al Mo Mo Al Mo C Al Mo Mo Al Mo C Al Mo Mo Al Mo C Al Mo Mo Al Mo C Al Mo Mo Al Mo C", "substrate_atoms": 16, "positions_from_the_learned_potential_A": [[2.34, 2.36, 7.46], [-0.0, 4.7, 7.33], [-0.0, 0.01, 10.61], [2.34, 2.35, 10.67], [2.38, 2.38, 13.9], [0.03, 0.07, 14.1], [-4.19, 5.14, 17.68], [-1.86, 7.38, 17.12], [-2.35, 2.36, 7.46], [-0.0, 0.02, 7.33], [-0.0, 4.7, 10.61], [-2.35, 2.35, 10.67], [2.3, 7.01, 13.93], [-0.04, 4.65, 13.95], [-0.31, 4.15, 17.27], [1.77, 6.7, 17.18], [1.45, 7.02, 31.07], [-0.94, 7.94, 30.71], [-2.97, 5.35, 30.21], [1.05, 3.41, 30.38], [-0.33, 5.65, 29.57], [-0.22, 0.33, 29.89], [-1.42, 3.19, 29.45], [2.54, 5.3, 29.16], [0.5, 8.13, 28.48], [2.55, 2.6, 28.42], [0.2, 1.39, 28.02], [0.92, 6.11, 27.99], [-2.06, 4.87, 27.58], [0.56, 4.1, 27.41], [2.44, 6.87, 26.76], [3.25, 4.27, 26.64], [-0.27, 6.55, 26.25], [-0.25, 2.52, 26.24], [-3.75, 4.28, 25.78], [1.74, 2.19, 25.66], [-1.03, 4.08, 25.01], [1.55, 4.89, 24.89], [-0.73, 1.39, 24.47], [-1.35, 6.06, 24.46], [1.54, 7.26, 24.03], [-1.04, 8.06, 23.93], [-2.95, 5.27, 23.27], [0.91, 3.2, 23.14], [-0.25, 5.63, 22.66], [4.43, 4.91, 22.73], [-1.47, 3.25, 22.26], [2.44, 5.3, 22.19], [0.53, 8.07, 21.43], [-2.09, 7.22, 21.39], [0.19, 1.4, 21.01], [1.01, 6.05, 20.9], [-2.18, 4.86, 20.35], [0.41, 4.02, 20.46], [-2.08, 2.21, 19.78], [3.09, 4.26, 19.65], [-0.31, 6.5, 19.41], [-0.03, 2.49, 19.19]], "relaxed_positions_A": [[2.34, 2.36, 7.46], [-0.0, 4.7, 7.33], [-0.0, 0.01, 10.61], [2.34, 2.35, 10.67], [2.37, 2.38, 13.92], [0.02, 0.08, 14.03], [-4.35, 5.12, 17.59], [-1.9, 7.26, 17.15], [-2.35, 2.36, 7.46], [-0.0, 0.02, 7.33], [-0.0, 4.7, 10.61], [-2.35, 2.35, 10.67], [2.31, 7.03, 13.91], [-0.03, 4.66, 13.94], [-0.21, 4.15, 17.31], [1.8, 6.79, 17.16], [1.46, 7.0, 31.15], [-0.93, 7.92, 30.79], [-2.96, 5.33, 30.29], [1.06, 3.39, 30.45], [-0.32, 5.63, 29.64], [-0.21, 0.3, 29.96], [-1.41, 3.17, 29.52], [2.55, 5.27, 29.23], [0.51, 8.1, 28.55], [2.56, 2.58, 28.49], [0.21, 1.36, 28.09], [0.93, 6.09, 28.07], [-2.05, 4.85, 27.65], [0.57, 4.08, 27.49], [2.45, 6.85, 26.83], [3.26, 4.25, 26.71], [-0.26, 6.53, 26.32], [-0.24, 2.5, 26.31], [-3.74, 4.26, 25.86], [1.75, 2.17, 25.73], [-1.02, 4.06, 25.08], [1.56, 4.87, 24.96], [-0.72, 1.39, 24.5], [-1.33, 6.06, 24.51], [1.56, 7.26, 24.08], [-1.01, 8.06, 23.97], [-2.96, 5.26, 23.33], [0.9, 3.21, 23.18], [-0.26, 5.65, 22.7], [4.44, 4.91, 22.75], [-1.48, 3.28, 22.27], [2.44, 5.31, 22.24], [0.54, 8.06, 21.46], [-2.1, 7.2, 21.44], [0.17, 1.41, 21.02], [1.04, 6.05, 20.9], [-2.21, 4.84, 20.27], [0.39, 4.03, 20.49], [-2.05, 2.21, 19.78], [3.05, 4.22, 19.68], [-0.3, 6.5, 19.43], [0.04, 2.45, 19.2]], "largest_force_eV_per_A": 0.076}, "notes_on_the_results": {"warnings": ["LaBi has few states at its Fermi level, which its faces, strain or doping can therefore move, and it's calculated without spin–orbit coupling. On this k-mesh its slab shows a gap of 0.11 eV, within which that level is unsure, and the standard errors allow half of it."]}, "run_times": ["structure search with the learned potential PET-MAD and D3 (58 atoms): 146 s on 16 vCPUs (Intel Xeon).", "r²SCAN+rVV10 relaxation of a slab in our DFT code, 7 runs (16 to 58 atoms): 48 to 220 s each on 16 vCPUs (AMD EPYC, Intel Xeon).", "r²SCAN+rVV10 single point of a slab in our DFT code, 3 runs (58 atoms): 122 to 197 s each on 60 vCPUs (AMD EPYC, Intel Xeon).", "r²SCAN+rVV10 single point of a slab in our DFT code, 4 runs (16 to 42 atoms): 66 to 94 s each on 16 vCPUs (AMD EPYC)."]}